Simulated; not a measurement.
{"formula": "K2LiGaBi2", "space_group": "Ibam", "property": "band gap", "method": {"name": "HSE06, without phonons or spin–orbit coupling, but for the values that name the coupling", "program": "dft", "known_error": "In our tests on 56 compounds of Tl, Pb or Bi, HSE06 without spin–orbit coupling missed the measured gap by 0.5 eV on average, and was usually too wide."}, "notes": ["The change that spin–orbit coupling makes to the gap is from HSE06 made self-consistent with it.", "In our tests on 16 gaps under 4 eV, HSE06 with the coupling was 0.2 eV narrower than measured on average, and it can be 1 eV narrower in an ionic crystal.", "Coordinates of k are in the reciprocal axes of the conventional cell."], "caution": "Some of these results are doubtful; see the notes after them.", "values": {"band_gap_eV": 0.61, "gap_type": "indirect", "valence_top_at": "Γ", "conduction_bottom_at": "zone-boundary point k = (0, 1, 0)", "least_direct_gap_eV": 0.64, "least_direct_gap_at": "zone-boundary point k = (0, 1, 0)", "band_gap_with_spin_orbit_eV": 0.0}, "structure": {"cell": {"a": 6.798, "b": 15.937, "c": 6.923}, "sites": [["K", "8j", 0.2397, 0.167, 0], ["Li", "4a", 0, 0, 0.25], ["Ga", "4b", 0.5, 0, 0.25], ["Bi", "8j", 0.2306, 0.4004, 0]], "relaxed_in": "r²SCAN+rVV10", "starting_structure": "a calculated one, made by putting other elements into a structure from the Materials Project or the Crystallography Open Database and relaxing it with the learned potential PET-OMat"}, "ground_state": {"method": "r²SCAN+rVV10", "program": "dft", "energy_above_hull_meV_per_atom": 0, "band_gap_eV": 0.35, "band_gap_with_spin_orbit_eV": 0.0, "magnetic_order": "none"}, "notes_on_the_results": {"notes": ["With the coupling, any gap is under 0.05 eV.", "The remaining notes are on the crystal's structure and ground state.", "Spin–orbit coupling takes the ground state's density of states at the Fermi level from 0.00 to 0.07 per eV per atom."]}, "run_times": {"this_property": ["HSE06 single point with band energies, 3 runs (12 atoms): from 11 s (3×3×3 k-mesh, bands at 6 k-points) to 16 s (48 k-points, bands at 4 k-points) on 16 vCPUs (AMD EPYC), summing to 40 s.", "HSE06+SOC single point with band energies (12 atoms, 3×3×3 k-mesh, bands at 1 k-point): 93 s on 32 vCPUs (Intel Xeon).", "Together these used 60 vCPU-minutes."]}}